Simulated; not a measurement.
{"formula": "Cs7Cd3Br13", "space_group": "I4/mcm", "property": "infrared spectrum", "method": {"name": "r²SCAN+rVV10, from the harmonic vibrations at Γ and the Born charges, with the response to a field in r²SCAN", "program": "dft", "known_error": "In our tests of r²SCAN on 200 measured infrared and Raman lines of 41 crystals, half of the frequencies were within 1.6% and nine in ten within 7%, soft ones worst, but no intensity was compared with a measurement."}, "notes": ["By symmetry, the optical modes are 9A1g + 8B1g + 11B2g + 14Eg, seen in Raman spectra alone; 10A2u + 21Eu, seen in infrared spectra alone; and 5A1u + 10A2g + 7B1u + 5B2u, seen in neither.", "Only a few kinds of bond are examined in naming a mode's motion, so it may also stretch others.", "The lines are at their harmonic, transverse frequencies. Stability away from Γ wasn't calculated. Intensities are areas, averaged over directions and for a mole of the formula as it's written. A relative one has the largest as 100, and is null where symmetry forbids the line. Brackets give the direction of the field that is absorbed. Only the main shares of the kinetic energy are given.", "The remaining notes are on the crystal's structure and ground state.", "The gap of a halide in r²SCAN+rVV10 is typically 25 to 35% too narrow, by our tests."], "caution": "Some of these results are doubtful; see the notes after them.", "values": {"infrared_active_lines": 31, "strongest_line_cm-1": 73, "its_intensity_km_per_mol": 191, "total_intensity_km_per_mol": 1350, "highest_polar_longitudinal_frequency_cm-1": 215, "lines": [{"frequency_cm-1": 15, "symmetry": "A2g", "relative_intensity": null, "raman_active": false, "kinetic_energy": "Br 47%, Cs 44%"}, {"frequency_cm-1": 20, "symmetry": "Eg", "relative_intensity": null, "raman_active": true, "kinetic_energy": "Cs 65%, Br 25%"}, {"frequency_cm-1": 27, "symmetry": "B1u", "relative_intensity": null, "raman_active": false, "kinetic_energy": "Br 76%, Cs 23%"}, {"frequency_cm-1": 27, "symmetry": "Eu (⊥ c)", "relative_intensity": 10, "raman_active": false, "kinetic_energy": "Cs 70%, Br 25%"}, {"frequency_cm-1": 28, "symmetry": "Eu (⊥ c)", "relative_intensity": 0, "raman_active": false, "kinetic_energy": "Cs 45%, Br 35%, Cd 20%"}, {"frequency_cm-1": 28, "symmetry": "A2u (∥ c)", "relative_intensity": 2, "raman_active": false, "kinetic_energy": "Cs 41%, Br 41%, Cd 18%"}, {"frequency_cm-1": 28, "symmetry": "B1g", "relative_intensity": null, "raman_active": true, "kinetic_energy": "Br 75%"}, {"frequency_cm-1": 28, "symmetry": "Eg", "relative_intensity": null, "raman_active": true, "kinetic_energy": "Cs 59%, Br 40%"}, {"frequency_cm-1": 29, "symmetry": "A2g", "relative_intensity": null, "raman_active": false, "kinetic_energy": "Br 80%"}, {"frequency_cm-1": 29, "symmetry": "B2u", "relative_intensity": null, "raman_active": false, "kinetic_energy": "Br 62%, Cs 38%"}, {"frequency_cm-1": 32, "symmetry": "B1u", "relative_intensity": null, "raman_active": false, "kinetic_energy": "Br 54%, Cd 27%, Cs 19%"}, {"frequency_cm-1": 33, "symmetry": "Eg", "relative_intensity": null, "raman_active": true, "kinetic_energy": "Br 59%, Cs 36%"}, {"frequency_cm-1": 34, "symmetry": "A2u (∥ c)", "relative_intensity": 2, "raman_active": false, "kinetic_energy": "Cs 55%, Br 45%"}, {"frequency_cm-1": 35, "symmetry": "Eu (⊥ c)", "relative_intensity": 0, "raman_active": false, "kinetic_energy": "Br 48%, Cd 29%, Cs 23%"}, {"frequency_cm-1": 35, "symmetry": "B1g", "relative_intensity": null, "raman_active": true, "kinetic_energy": "Br 73%, Cd 18%"}, {"frequency_cm-1": 37, "symmetry": "A1u", "relative_intensity": null, "raman_active": false, "kinetic_energy": "Br 99%"}, {"frequency_cm-1": 37, "symmetry": "B2g", "relative_intensity": null, "raman_active": true, "kinetic_energy": "Cs 72%, Br 15%"}, {"frequency_cm-1": 37, "symmetry": "A1g", "relative_intensity": null, "raman_active": true, "kinetic_energy": "Br 47%, Cs 37%, Cd 16%"}, {"frequency_cm-1": 38, "symmetry": "A2g", "relative_intensity": null, "raman_active": false, "kinetic_energy": "Cs 47%, Br 41%"}, {"frequency_cm-1": 39, "symmetry": "Eg", "relative_intensity": null, "raman_active": true, "kinetic_energy": "Cs 71%, Br 29%"}, {"frequency_cm-1": 40, "symmetry": "B2u", "relative_intensity": null, "raman_active": false, "kinetic_energy": "Cs 76%, Br 24%"}, {"frequency_cm-1": 40, "symmetry": "A2u (∥ c)", "relative_intensity": 3, "raman_active": false, "kinetic_energy": "Cs 62%, Br 31%"}, {"frequency_cm-1": 41, "symmetry": "B2g", "relative_intensity": null, "raman_active": true, "kinetic_energy": "Cs 68%, Br 32%"}, {"frequency_cm-1": 43, "symmetry": "A2u (∥ c)", "relative_intensity": 0, "raman_active": false, "kinetic_energy": "Cs 72%, Br 22%"}, {"frequency_cm-1": 43, "symmetry": "Eu (⊥ c)", "relative_intensity": 6, "raman_active": false, "kinetic_energy": "Cs 51%, Br 33%, Cd 16%"}, {"frequency_cm-1": 43, "symmetry": "Eg", "relative_intensity": null, "raman_active": true, "kinetic_energy": "Cs 53%, Br 46%"}, {"frequency_cm-1": 46, "symmetry": "Eu (⊥ c)", "relative_intensity": 9, "raman_active": false, "kinetic_energy": "Cs 58%, Br 28%"}, {"frequency_cm-1": 46, "symmetry": "Eu (⊥ c)", "relative_intensity": 8, "raman_active": false, "kinetic_energy": "Br 71%, Cs 18%"}, {"frequency_cm-1": 47, "symmetry": "A2g", "relative_intensity": null, "raman_active": false, "kinetic_energy": "Cs 60%, Br 38%"}, {"frequency_cm-1": 47, "symmetry": "B2g", "relative_intensity": null, "raman_active": true, "kinetic_energy": "Cs 88%"}, {"frequency_cm-1": 49, "symmetry": "Eg", "relative_intensity": null, "raman_active": true, "kinetic_energy": "Br 44%, Cs 41%, Cd 15%"}, {"frequency_cm-1": 50, "symmetry": "B1g", "relative_intensity": null, "raman_active": true, "kinetic_energy": "Cs 84%, Br 15%"}, {"frequency_cm-1": 51, "symmetry": "A1g", "relative_intensity": null, "raman_active": true, "kinetic_energy": "Br 98%"}, {"frequency_cm-1": 52, "symmetry": "A1u", "relative_intensity": null, "raman_active": false, "kinetic_energy": "Cs 53%, Br 45%"}, {"frequency_cm-1": 52, "symmetry": "Eu (⊥ c)", "relative_intensity": 0, "raman_active": false, "kinetic_energy": "Cs 49%, Br 41%"}, {"frequency_cm-1": 53, "symmetry": "A2u (∥ c)", "relative_intensity": 2, "raman_active": false, "kinetic_energy": "Cs 43%, Br 29%, Cd 28%"}, {"frequency_cm-1": 54, "symmetry": "B2g", "relative_intensity": null, "raman_active": true, "kinetic_energy": "Cs 69%, Br 28%"}, {"frequency_cm-1": 54, "symmetry": "B2u", "relative_intensity": null, "raman_active": false, "kinetic_energy": "Br 53%, Cs 47%"}, {"frequency_cm-1": 55, "symmetry": "A2g", "relative_intensity": null, "raman_active": false, "kinetic_energy": "Br 69%, Cs 23%"}, {"frequency_cm-1": 56, "symmetry": "Eg", "relative_intensity": null, "raman_active": true, "kinetic_energy": "Br 71%, Cs 27%"}, {"frequency_cm-1": 58, "symmetry": "Eu (⊥ c)", "relative_intensity": 18, "raman_active": false, "kinetic_energy": "Br 78%, Cs 20%"}, {"frequency_cm-1": 58, "symmetry": "B1g", "relative_intensity": null, "raman_active": true, "kinetic_energy": "Cs 54%, Br 32%"}, {"frequency_cm-1": 59, "symmetry": "B2g", "relative_intensity": null, "raman_active": true, "kinetic_energy": "Cd 37%, Br 32%, Cs 30%"}, {"frequency_cm-1": 59, "symmetry": "B1u", "relative_intensity": null, "raman_active": false, "kinetic_energy": "Cs 88%"}, {"frequency_cm-1": 60, "symmetry": "Eg", "relative_intensity": null, "raman_active": true, "kinetic_energy": "Br 83%, Cs 17%"}, {"frequency_cm-1": 60, "symmetry": "Eg", "relative_intensity": null, "raman_active": true, "kinetic_energy": "Br 84%, Cs 16%"}, {"frequency_cm-1": 61, "symmetry": "Eu (⊥ c)", "relative_intensity": 45, "raman_active": false, "kinetic_energy": "Br 50%, Cs 41%"}, {"frequency_cm-1": 61, "symmetry": "A2g", "relative_intensity": null, "raman_active": false, "kinetic_energy": "Cs 72%, Br 28%"}, {"frequency_cm-1": 62, "symmetry": "B1u", "relative_intensity": null, "raman_active": false, "kinetic_energy": "Br 94%"}, {"frequency_cm-1": 62, "symmetry": "Eu (⊥ c)", "relative_intensity": 11, "raman_active": false, "kinetic_energy": "Cs 50%, Br 43%"}, {"frequency_cm-1": 62, "symmetry": "B2u", "relative_intensity": null, "raman_active": false, "kinetic_energy": "Br 82%, Cs 18%"}, {"frequency_cm-1": 63, "symmetry": "A1g", "relative_intensity": null, "raman_active": true, "kinetic_energy": "Cs 67%, Br 23%"}, {"frequency_cm-1": 65, "symmetry": "A2u (∥ c)", "relative_intensity": 25, "raman_active": false, "kinetic_energy": "Br 73%"}, {"frequency_cm-1": 67, "symmetry": "B1g", "relative_intensity": null, "raman_active": true, "kinetic_energy": "Br 63%, Cs 30%"}, {"frequency_cm-1": 67, "symmetry": "A1g", "relative_intensity": null, "raman_active": true, "kinetic_energy": "Br 45%, Cd 39%, Cs 16%"}, {"frequency_cm-1": 68, "symmetry": "Eu (⊥ c)", "relative_intensity": 10, "raman_active": false, "kinetic_energy": "Br 58%, Cd 29%"}, {"frequency_cm-1": 68, "symmetry": "B2u", "relative_intensity": null, "raman_active": false, "kinetic_energy": "Br 79%, Cs 21%"}, {"frequency_cm-1": 68, "symmetry": "Eg", "relative_intensity": null, "raman_active": true, "kinetic_energy": "Br 79%, Cs 21%"}, {"frequency_cm-1": 70, "symmetry": "Eg", "relative_intensity": null, "raman_active": true, "kinetic_energy": "Br 80%, Cs 20%"}, {"frequency_cm-1": 71, "symmetry": "A1u", "relative_intensity": null, "raman_active": false, "kinetic_energy": "Br 55%, Cs 44%"}, {"frequency_cm-1": 71, "symmetry": "Eu (⊥ c)", "relative_intensity": 32, "raman_active": false, "kinetic_energy": "Cs 48%, Br 47%"}, {"frequency_cm-1": 72, "symmetry": "A2g", "relative_intensity": null, "raman_active": false, "kinetic_energy": "Br 46%, Cs 40%"}, {"frequency_cm-1": 73, "symmetry": "A2u (∥ c)", "relative_intensity": 100, "raman_active": false, "kinetic_energy": "Br 56%, Cd 29%"}, {"frequency_cm-1": 74, "symmetry": "A1u", "relative_intensity": null, "raman_active": false, "kinetic_energy": "Br 94%"}, {"frequency_cm-1": 74, "symmetry": "B1u", "relative_intensity": null, "raman_active": false, "kinetic_energy": "Br 89%"}, {"frequency_cm-1": 75, "symmetry": "A1g", "relative_intensity": null, "raman_active": true, "kinetic_energy": "Cs 57%, Br 42%"}, {"frequency_cm-1": 77, "symmetry": "B2g", "relative_intensity": null, "raman_active": true, "kinetic_energy": "Br 46%, Cs 41%"}, {"frequency_cm-1": 78, "symmetry": "B2g", "relative_intensity": null, "raman_active": true, "kinetic_energy": "Br 93%"}, {"frequency_cm-1": 79, "symmetry": "Eu (⊥ c)", "relative_intensity": 2, "raman_active": false, "kinetic_energy": "Br 60%, Cd 21%, Cs 19%"}, {"frequency_cm-1": 80, "symmetry": "Eu (⊥ c)", "relative_intensity": 3, "raman_active": false, "kinetic_energy": "Br 56%, Cd 28%, Cs 17%"}, {"frequency_cm-1": 84, "symmetry": "B2g", "relative_intensity": null, "raman_active": true, "kinetic_energy": "Br 86%"}, {"frequency_cm-1": 84, "symmetry": "B1g", "relative_intensity": null, "raman_active": true, "kinetic_energy": "Br 93%"}, {"frequency_cm-1": 84, "symmetry": "Eu (⊥ c)", "relative_intensity": 33, "raman_active": false, "kinetic_energy": "Br 72%, Cs 19%"}, {"frequency_cm-1": 87, "symmetry": "B1g", "relative_intensity": null, "raman_active": true, "kinetic_energy": "Br 92%"}, {"frequency_cm-1": 87, "symmetry": "A1g", "relative_intensity": null, "raman_active": true, "kinetic_energy": "Br 79%, Cs 21%"}, {"frequency_cm-1": 89, "symmetry": "B1u", "relative_intensity": null, "raman_active": false, "kinetic_energy": "Cs 57%, Cd 23%, Br 20%"}, {"frequency_cm-1": 89, "symmetry": "A2u (∥ c)", "relative_intensity": 5, "raman_active": false, "kinetic_energy": "Cs 58%, Cd 22%, Br 20%"}, {"frequency_cm-1": 91, "symmetry": "Eg", "relative_intensity": null, "raman_active": true, "kinetic_energy": "Cs 55%, Br 25%, Cd 19%"}, {"frequency_cm-1": 93, "symmetry": "A2g", "relative_intensity": null, "raman_active": false, "kinetic_energy": "Br 95%", "motion": "stretches Cd–Br"}, {"frequency_cm-1": 94, "symmetry": "B2g", "relative_intensity": null, "raman_active": true, "kinetic_energy": "Br 90%"}, {"frequency_cm-1": 97, "symmetry": "Eu (⊥ c)", "relative_intensity": 40, "raman_active": false, "kinetic_energy": "Br 72%, Cs 16%"}, {"frequency_cm-1": 97, "symmetry": "Eg", "relative_intensity": null, "raman_active": true, "kinetic_energy": "Br 79%, Cs 20%"}, {"frequency_cm-1": 123, "symmetry": "A1u", "relative_intensity": null, "raman_active": false, "kinetic_energy": "Cd 91%", "motion": "stretches Cd–Br"}, {"frequency_cm-1": 131, "symmetry": "A1g", "relative_intensity": null, "raman_active": true, "kinetic_energy": "Br 98%", "motion": "stretches Cd–Br"}, {"frequency_cm-1": 133, "symmetry": "Eu (⊥ c)", "relative_intensity": 89, "raman_active": false, "kinetic_energy": "Br 57%, Cd 42%", "motion": "stretches Cd–Br"}, {"frequency_cm-1": 133, "symmetry": "Eu (⊥ c)", "relative_intensity": 4, "raman_active": false, "kinetic_energy": "Br 57%, Cd 42%", "motion": "stretches Cd–Br"}, {"frequency_cm-1": 149, "symmetry": "A2u (∥ c)", "relative_intensity": 36, "raman_active": false, "kinetic_energy": "Br 81%, Cd 19%", "motion": "stretches Cd–Br"}, {"frequency_cm-1": 156, "symmetry": "A2g", "relative_intensity": null, "raman_active": false, "kinetic_energy": "Br 99%", "motion": "stretches Cd–Br"}, {"frequency_cm-1": 174, "symmetry": "Eu (⊥ c)", "relative_intensity": 32, "raman_active": false, "kinetic_energy": "Br 76%, Cd 24%", "motion": "stretches Cd–Br"}, {"frequency_cm-1": 177, "symmetry": "Eu (⊥ c)", "relative_intensity": 13, "raman_active": false, "kinetic_energy": "Br 89%", "motion": "stretches Cd–Br"}, {"frequency_cm-1": 179, "symmetry": "B2g", "relative_intensity": null, "raman_active": true, "kinetic_energy": "Br 100%", "motion": "stretches Cd–Br"}, {"frequency_cm-1": 179, "symmetry": "A1g", "relative_intensity": null, "raman_active": true, "kinetic_energy": "Br 87%", "motion": "stretches Cd–Br"}, {"frequency_cm-1": 181, "symmetry": "A1g", "relative_intensity": null, "raman_active": true, "kinetic_energy": "Br 80%, Cd 20%", "motion": "stretches Cd–Br"}, {"frequency_cm-1": 190, "symmetry": "B2g", "relative_intensity": null, "raman_active": true, "kinetic_energy": "Br 67%, Cd 32%", "motion": "stretches Cd–Br"}, {"frequency_cm-1": 190, "symmetry": "A2g", "relative_intensity": null, "raman_active": false, "kinetic_energy": "Br 57%, Cd 43%", "motion": "stretches Cd–Br"}, {"frequency_cm-1": 190, "symmetry": "B1g", "relative_intensity": null, "raman_active": true, "kinetic_energy": "Br 57%, Cd 43%", "motion": "stretches Cd–Br"}, {"frequency_cm-1": 199, "symmetry": "Eu (⊥ c)", "relative_intensity": 75, "raman_active": false, "kinetic_energy": "Br 60%, Cd 40%", "motion": "stretches Cd–Br"}, {"frequency_cm-1": 205, "symmetry": "A2u (∥ c)", "relative_intensity": 92, "raman_active": false, "kinetic_energy": "Br 55%, Cd 44%", "motion": "stretches Cd–Br"}, {"frequency_cm-1": 205, "symmetry": "B1u", "relative_intensity": null, "raman_active": false, "kinetic_energy": "Br 55%, Cd 44%", "motion": "stretches Cd–Br"}, {"frequency_cm-1": 210, "symmetry": "Eg", "relative_intensity": null, "raman_active": true, "kinetic_energy": "Br 56%, Cd 44%", "motion": "stretches Cd–Br"}]}, "structure": {"cell": {"a": 17.774, "c": 11.175}, "sites": [["Cs", "4b", 0, 0.5, 0.25], ["Cs", "8h", 0.2129, 0.7129, 0], ["Cs", "16j", 0.202, 0, 0.25], ["Cd", "4c", 0, 0, 0], ["Cd", "8h", 0.3727, 0.8727, 0], ["Br", "4a", 0, 0, 0.25], ["Br", "16k", 0.0151, 0.6586, 0], ["Br", "16k", 0.1121, 0.8898, 0], ["Br", "16l", 0.1744, 0.6744, 0.2955]], "relaxed_in": "r²SCAN+rVV10", "starting_structure": "a calculated one from the Materials Project"}, "ground_state": {"method": "r²SCAN+rVV10", "program": "dft", "energy_above_hull_meV_per_atom": 9, "magnetic_order": "none"}, "notes_on_the_results": {"notes": ["The second strongest line, at 205 cm⁻¹, is 92% as strong as the strongest, so a small error could make them change places.", "The Born charges, as means over directions and each element's atoms, are 1.30 for Cs, 2.12 for Cd and −1.19 for Br. A line's dipole needn't follow from the mean Born charges, since their principal values run from 1.71 to 2.77 for Cd and from −2.15 to −0.87 for Br.", "The lowest vibration at Γ, at 15 cm⁻¹, is too near zero to tell whether the crystal would distort."]}, "run_times": {"this_property": ["r²SCAN+rVV10 finite-difference Γ-point phonons with their ground state (46 atoms, 2×2×2 k-mesh): 6.9 min on 16 vCPUs (Intel Xeon).", "r²SCAN DFPT permittivity and Born charges with their ground state (46 atoms, 2×2×2 k-mesh, further k-points of its own for the field's response): 49 s on 16 vCPUs (AMD EPYC).", "Together these used 2.1 vCPU-hours."]}}